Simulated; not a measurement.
{"property": "hyperfine couplings of a paramagnetic defect, as ESR and ENDOR would see them", "host": "SiGe, ordered as zinc blende (the real alloy is random)", "formula": "SiGe", "defect": "Co on a site of Si", "symbol": "Co_Si", "charge": -1, "spin_S": "1", "method": "Every coupling is calculated by DFT, and not measured, in the plane-wave PAW program VASP 6.6.1 (a patched build), with the tensors as in Szász, Hornos, Marsman and Gali (Phys. Rev. B 88, 075202). Each is under its method's name: the screened hybrid HSE06; DD-PBE0, an unscreened hybrid with a share of 1/ε∞ = 0.081 of exact exchange (with ε∞ from HSE06 in our DFT code); the meta-GGA r²SCAN; or the GGA PBEsol. With less exact exchange a trapped carrier tends to spread further. The cell has 216 sites, on r²SCAN's lattice from our DFT code, with the Γ point alone, a cutoff of 400 eV and the PAW files Co_pv, Ge_GW and Si_GW. The starting structure and the spin came from an earlier search over sites, shapes and spins, in r²SCAN and HSE06 in our DFT code. HSE06 relaxed it at that spin, aiming at forces under 0.05 eV/Å. Each method was then made self-consistent at that one structure and spin, from HSE06's orbitals. To show the one k-point's error, which is probably smaller in the hybrids, PBEsol was also run on a 2×2×2 Monkhorst–Pack mesh. The contact term includes VASP's perturbative term for the core's polarisation at Co, which VASP finds with a GGA's potential in every method. It leaves out the frozen core's polarisation at Ge and Si. No quadrupole coupling is given for Ge, as the field gradient there depends too much on the PAW file or on spin–orbit coupling. No zero-field splitting is given, since this method can't give one for spins on heavier atoms or on separate anions. The calculation is scalar-relativistic, with no spin–orbit coupling, and so has no g shift and no orbital term. It has no vibrations either. Nuclear spins, moments and abundances are from EasySpin's table, after Stone (IAEA INDC(NDS)-0658 and 0650).", "lab_check": "For transition-metal guests' own nuclei, the method missed its check against 28 measured couplings: HSE06's median error in a coupling's size was 39%, with 8 within 30%. DD-PBE0's was 39%, r²SCAN's 51% and PBEsol's 48%. Even the 16 d³ and d⁵ ions of V to Fe, which have little orbital moment, were all too small in size in HSE06, by 30 to 57%. The 5 d⁷ and d⁸ ions of Co, Ni and Cu, whose orbital term is left out, were all too large, by 15 to 216%. For nuclei other than transition-metal guests' own, the method passed its check against 73 measured couplings of 45 centres: HSE06's median error in a coupling's size was 7%, with 65 within 30%. DD-PBE0's was 7%, r²SCAN's 10% and PBEsol's 19%. HSE06's median error in 16 measured quadrupole couplings' sizes was 8%, and 58 of 71 centres had the point group of their source's model. Signs weren't checked, and many of the measured values were read from abstracts or from others' tables. Another 8 measured centres have no finished calculation.", "known_error": "In tests in HSE06 on a few centres, the largest coupling of the atom with the most spin changed by up to 7% in a cell twice as large (5 centres, in SiC, AlN, Si₃N₄ and HfO₂), by up to 3% with a higher cutoff and finer grids (9 centres), and by under 1% when relaxed further (10). In the first two of those tests, weaker couplings changed by up to 11% and 6%. All of those were at the Γ point. For five more centres in smaller cells of InGaZnO₄, In₂O₃ and ZnO, three of them at a mean-value point, the higher cutoff and finer grids changed none by over 4%. In narrower gaps the spin reaches further, and the errors are larger: for Se⁺ in Si, in PBEsol, 512 sites on a mesh changed the nearest Si's coupling by about 20%, and a weaker one by over a factor of two. Each PAW file was tested on a few small radicals or free ions, against all-electron X2C in PySCF in the same functional, with the coupling's operator by our own code. Each isotope below has VASP's error in a for the worst test with s-like spin, and for the worst with pure p or d spin, whose a comes from polarisation alone, where there was such a test. Those errors are percentages of the all-electron HSE06 value, and a positive one lies on the side away from zero. With p or d spin, much of r²SCAN's and PBEsol's difference from HSE06 in a is this error in the core's treatment, so b and the atoms' spins compare the functionals more fairly. The field gradients weren't tested in that way. Quadrupole couplings of B, Zn, Ga, Ge and In may be somewhat off. Searching 47 defects again, with three times the random moves, found a state that was over 0.1 eV lower at 5 of their 154 stable charges (3%), all in oxides.", "definitions": "Couplings are for H = S·A·I, with the state's whole spin S, and include the sign of the isotope's magnetic moment. The isotropic part a is the contact term. The axial part b is half of the dipolar principal value of largest size, so an axial tensor has a + 2b along its axis and a − b across it. At g = 2, 28.0 MHz splits a line by 1 mT. Vzz is the electric field gradient's principal value of largest size, and η is |Vxx − Vyy|/|Vzz|. In the methods other than HSE06, b and Vzz are from the principal values whose axes lie nearest to HSE06's. An atom's spin is the net spin, in electrons, of all the space that is nearer to it than to any other atom, so a vacancy's is shared among its neighbours. The parts by angular momentum are those within its PAW sphere, which misses much of a diffuse orbital and can take in some of a neighbour's. Places are in Å from the defect's middle. They and the axes are in the Cartesian frame of the primitive cell below. A small v is a vacancy.", "notes": ["Spin lies in the d shell of Co. Except in high-spin d⁵ and octahedral d³, the missing orbital term can change its couplings by up to a factor of three, or even their sign."], "structure_in_HSE06": {"in_words": "One Co lies on a 4-fold site of Si, with 4 Ge at 2.36 to 2.41 Å.", "atoms_as_element_x_y_z_spin": ["Co 0.00 0.00 0.00 2.26", "Ge 1.35 -1.38 1.35 0.04", "Ge 1.34 1.31 -1.44 -0.01", "Ge -1.44 1.31 1.34 -0.01", "Ge -1.41 -1.35 -1.41 -0.18"]}, "spin_on_all_atoms_by_element": {"HSE06": {"Co": 2.26, "Ge": -0.24, "Si": -0.02}, "DD-PBE0": {"Co": 1.77, "Ge": 0.1, "Si": 0.14}, "r²SCAN": {"Co": 1.89, "Ge": 0.01, "Si": 0.1}, "PBEsol": {"Co": 1.35, "Ge": 0.36, "Si": 0.29}, "PBEsol on the mesh": {"Co": 1.41, "Ge": 0.3, "Si": 0.29}}, "isotopes": {"⁵⁹Co": {"I": "7/2", "γ/2π_MHz/T": 10.077, "Q_barn": 0.42, "natural_abundance_percent": 100.0, "tests_on_radicals": {"with pure d spin": {"all_electron_a_in_HSE06_MHz": -307, "VASP's_error_percent": {"HSE06": 6, "r²SCAN": 34, "PBEsol": 7}}}}, "⁷³Ge": {"I": "9/2", "γ/2π_MHz/T": -1.49, "Q_barn": -0.19, "natural_abundance_percent": 7.73, "tests_on_radicals": {"with s-like spin": {"all_electron_a_in_HSE06_MHz": -209, "VASP's_error_percent": {"HSE06": 1, "r²SCAN": -2, "PBEsol": 1}}, "with pure p spin": {"all_electron_a_in_HSE06_MHz": -60.2, "VASP's_error_percent": {"HSE06": -3, "r²SCAN": -14, "PBEsol": 0}}, "VASP's_error_in_b_in_HSE06_percent": 1}}, "²⁹Si": {"I": "1/2", "γ/2π_MHz/T": -8.465, "natural_abundance_percent": 4.6832, "tests_on_radicals": {"with s-like spin": {"all_electron_a_in_HSE06_MHz": -416, "VASP's_error_percent": {"HSE06": 1, "r²SCAN": -5, "PBEsol": 2}}, "with pure p spin": {"all_electron_a_in_HSE06_MHz": -145, "VASP's_error_percent": {"HSE06": 3, "r²SCAN": -15, "PBEsol": 8}}, "VASP's_error_in_b_in_HSE06_percent": -1}}}, "about_the_shells": "No symmetry was imposed on the runs. The approximate point group has those of the crystal's operations that keep the nearby atoms within 0.07 Å (0.2 Å in a flexible network, if its bonds match), and the main spins and their couplings within 15%, in HSE06 or on a mesh if one was run. Spins and tensors are averaged over it, since the supercell and its k-point often have less symmetry than the defect. Where they split like nuclei by more than that, the group found is too low. A shell is the nuclei of one element that lie about as far from the defect's middle and whose principal values match within about 5% of the largest, by symmetry or by chance. Its values are their mean, and its place, neighbours and axis are those of one of them. Only the defect's own atoms, those with the most spin and the most strongly coupled are given, and none that lies nearly as close to the defect's image in the next cell. The values are for one frozen structure, whose spin can be gathered on fewer atoms than ESR finds. A real centre that hops or tunnels between like distortions shows their average, and one on another of the host's sites may differ.", "approximate_point_group": "Cs", "shells": [{"nucleus": "⁵⁹Co", "count": 1, "role": "the defect's own and the one with the most spin in HSE06", "place_Å": "0.00 0.00 0.00", "neighbours": "4 Ge at 2.36 to 2.41 Å", "spin_on_each_atom": {"HSE06": 2.26, "DD-PBE0": 1.766, "r²SCAN": 1.886, "PBEsol": 1.355, "PBEsol on the mesh": 1.41}, "spin_in_its_sphere_in_HSE06": {"s": 0.017, "p": 0.044, "d": 2.084}, "isotropic_a_MHz": {"HSE06": -73.8, "DD-PBE0": -54.5, "r²SCAN": -37.8, "PBEsol": -34.3, "PBEsol on the mesh": -36.0}, "core's_part_of_a_in_HSE06_MHz": -270, "axial_b_MHz": {"PBEsol": -32.1, "PBEsol on the mesh": -23.7}, "principal_values_in_HSE06_MHz": [-134, -54.6, -33.2], "axis_of_b_in_HSE06": "0.54 0.65 0.54", "quadrupole_coupling_eQVzz/h_MHz": {"PBEsol": 45.6, "PBEsol on the mesh": 30.7}, "η_in_HSE06": 0.09}, {"nucleus": "⁷³Ge", "count": 1, "caution": "Some of these results are doubtful; see the notes after them.", "place_Å": "-1.41 -1.35 -1.41", "from_the_nearest_atom_with_the_most_spin_Å": 2.41, "neighbours": "3 Si at 2.39 to 2.41 Å and 1 Co at 2.41 Å", "spin_on_each_atom": {"HSE06": -0.185, "DD-PBE0": -0.081, "r²SCAN": -0.108, "PBEsol": -0.013, "PBEsol on the mesh": -0.008}, "spin_in_its_sphere_in_HSE06": {"s": -0.015, "p": -0.125, "d": 0.004}, "isotropic_a_MHz": {"HSE06": 20.9, "DD-PBE0": 10.6, "r²SCAN": 12.1, "PBEsol": 5.22, "PBEsol on the mesh": 0.81}, "axial_b_MHz": {"HSE06": 6.12, "DD-PBE0": 2.94, "r²SCAN": 3.71, "PBEsol": 0.98, "PBEsol on the mesh": 0.86}, "principal_values_in_HSE06_MHz": [33.1, 14.9, 14.6], "axis_of_b_in_HSE06": "0.56 0.62 0.56", "notes_on_the_results": {"caution": ["Between the one k-point and the mesh, PBEsol differs by over a third in this shell's largest hyperfine coupling, so every method is rough there."]}}, {"nucleus": "⁷³Ge", "count": 1, "place_Å": "1.35 -1.38 1.35", "from_the_nearest_atom_with_the_most_spin_Å": 2.36, "neighbours": "1 Co at 2.36 Å and 3 Si at 2.39 to 2.40 Å", "spin_on_each_atom": {"HSE06": 0.037, "DD-PBE0": 0.075, "r²SCAN": 0.069, "PBEsol": 0.097, "PBEsol on the mesh": 0.065}, "spin_in_its_sphere_in_HSE06": {"s": 0.005, "p": -0.002, "d": 0.002}, "isotropic_a_MHz": {"HSE06": -12.0, "DD-PBE0": -16.3, "r²SCAN": -15.8, "PBEsol": -15.0, "PBEsol on the mesh": -13.6}, "axial_b_MHz": {"HSE06": -0.55, "DD-PBE0": -1.51, "r²SCAN": -1.39, "PBEsol": -2.15, "PBEsol on the mesh": -1.11}, "principal_values_in_HSE06_MHz": [-13.1, -11.7, -11.3], "axis_of_b_in_HSE06": "-0.56 0.61 -0.56"}, {"nucleus": "²⁹Si", "count": 4, "place_Å": "0.01 2.76 -2.80", "from_the_nearest_atom_with_the_most_spin_Å": 3.93, "neighbours": "4 Ge at 2.39 to 2.41 Å", "spin_on_each_atom": {"HSE06": 0.017, "DD-PBE0": 0.023, "r²SCAN": 0.022, "PBEsol": 0.028, "PBEsol on the mesh": 0.024}, "spin_in_its_sphere_in_HSE06": {"s": 0.002, "p": 0.004, "d": 0.001}, "isotropic_a_MHz": {"HSE06": -9.41, "DD-PBE0": -10.0, "r²SCAN": -10.6, "PBEsol": -10.0, "PBEsol on the mesh": -12.1}, "axial_b_MHz": {"HSE06": -1.06, "DD-PBE0": -1.32, "r²SCAN": -1.32, "PBEsol": -1.41, "PBEsol on the mesh": -1.12}, "principal_values_in_HSE06_MHz": [-11.5, -8.53, -8.17], "axis_of_b_in_HSE06": "0.64 -0.52 0.57"}, {"nucleus": "²⁹Si", "count": 1, "place_Å": "-2.80 0.01 -2.80", "from_the_nearest_atom_with_the_most_spin_Å": 3.96, "neighbours": "4 Ge at 2.39 to 2.41 Å", "spin_on_each_atom": {"HSE06": 0.003, "DD-PBE0": 0.014, "r²SCAN": 0.013, "PBEsol": 0.021, "PBEsol on the mesh": 0.019}, "spin_in_its_sphere_in_HSE06": {"s": 0.002, "p": 0.002, "d": -0.001}, "isotropic_a_MHz": {"HSE06": -8.64, "DD-PBE0": -9.22, "r²SCAN": -9.47, "PBEsol": -8.91, "PBEsol on the mesh": -10.8}, "axial_b_MHz": {"HSE06": -0.84, "DD-PBE0": -1.21, "r²SCAN": -1.22, "PBEsol": -1.39, "PBEsol on the mesh": -1.06}, "principal_values_in_HSE06_MHz": [-10.3, -8.11, -7.47], "axis_of_b_in_HSE06": "-0.36 0.86 -0.36"}, {"nucleus": "²⁹Si", "count": 2, "place_Å": "2.77 -2.78 0.03", "from_the_nearest_atom_with_the_most_spin_Å": 3.92, "neighbours": "4 Ge at 2.39 to 2.41 Å", "spin_on_each_atom": {"HSE06": 0.015, "DD-PBE0": 0.021, "r²SCAN": 0.019, "PBEsol": 0.025, "PBEsol on the mesh": 0.021}, "spin_in_its_sphere_in_HSE06": {"s": 0.002, "p": 0.003, "d": 0.001}, "isotropic_a_MHz": {"HSE06": -8.13, "DD-PBE0": -8.43, "r²SCAN": -8.67, "PBEsol": -8.37, "PBEsol on the mesh": -10.8}, "axial_b_MHz": {"HSE06": -0.79, "DD-PBE0": -0.99, "r²SCAN": -0.98, "PBEsol": -1.07, "PBEsol on the mesh": -0.88}, "principal_values_in_HSE06_MHz": [-9.7, -7.4, -7.29], "axis_of_b_in_HSE06": "0.65 -0.50 -0.57"}, {"nucleus": "²⁹Si", "count": 2, "caution": "Some of these results are doubtful; see the notes after them.", "place_Å": "0.00 -2.75 -2.77", "from_the_nearest_atom_with_the_most_spin_Å": 3.9, "neighbours": "4 Ge at 2.41 to 2.42 Å", "spin_on_each_atom": {"HSE06": -0.014, "DD-PBE0": -0.004, "r²SCAN": -0.005, "PBEsol": 0.005, "PBEsol on the mesh": 0.007}, "spin_in_its_sphere_in_HSE06": {"s": 0.001, "p": -0.004, "d": -0.001}, "isotropic_a_MHz": {"HSE06": -4.15, "DD-PBE0": -3.51, "r²SCAN": -2.68, "PBEsol": -2.96, "PBEsol on the mesh": -6.42}, "axial_b_MHz": {"HSE06": 0.98, "DD-PBE0": 0.52, "r²SCAN": 0.6, "PBEsol": 0.39, "PBEsol on the mesh": 0.34}, "principal_values_in_HSE06_MHz": [-5.66, -4.6, -2.18], "axis_of_b_in_HSE06": "-0.08 0.77 0.63", "notes_on_the_results": {"caution": ["Between the one k-point and the mesh, PBEsol differs by over a third in this shell's largest hyperfine coupling, so every method is rough there."]}}, {"nucleus": "²⁹Si", "count": 2, "place_Å": "2.73 2.72 -0.05", "from_the_nearest_atom_with_the_most_spin_Å": 3.85, "neighbours": "4 Ge at 2.41 to 2.42 Å", "spin_on_each_atom": {"HSE06": -0.021, "DD-PBE0": -0.011, "r²SCAN": -0.014, "PBEsol": -0.003, "PBEsol on the mesh": 0.001}, "spin_in_its_sphere_in_HSE06": {"s": -0.001, "p": -0.011}, "isotropic_a_MHz": {"PBEsol": 3.1, "PBEsol on the mesh": -2.0}, "axial_b_MHz": {"HSE06": 1.57, "DD-PBE0": 0.88, "r²SCAN": 1.06, "PBEsol": 0.38, "PBEsol on the mesh": 0.23}, "principal_values_in_HSE06_MHz": [5.34, 0.8, 0.43], "axis_of_b_in_HSE06": "0.57 0.65 0.51"}], "agreement_between_methods": {"about": "Each is against HSE06. The overlap is 1 − Σ|s − s′|/Σ(|s| + |s′|) over all atoms, and is 1 where their spins are the same. The counts and the mean are over the shells above that have a principal value of 5 MHz or more in HSE06, and the mean is of the changes' sizes, in the principal value whose axis lies nearest to that of HSE06's largest.", "DD-PBE0": {"overlap_of_the_atoms'_spins": 0.82, "shells_with_the_same_sign_of_a": "8 of 8", "same_strongest_shell": true, "mean_change_in_the_largest_principal_value_percent": 24}, "r²SCAN": {"overlap_of_the_atoms'_spins": 0.86, "shells_with_the_same_sign_of_a": "8 of 8", "same_strongest_shell": true, "mean_change_in_the_largest_principal_value_percent": 25}, "PBEsol": {"overlap_of_the_atoms'_spins": 0.65, "shells_with_the_same_sign_of_a": "8 of 8", "same_strongest_shell": true, "mean_change_in_the_largest_principal_value_percent": 30}}, "host_crystal": {"space_group": "F-43m", "primitive_cell_Å": ["2.7734 -2.7734 0.0000", "-2.7734 0.0000 -2.7734", "2.7734 2.7734 0.0000"], "supercell_matrix": [[3, 6, 3], [3, 0, 3], [3, 0, -3]], "nearest_image_Å": 16.6}, "run_times": ["a rough start in PBEsol or PBEsol+U, an HSE06 relaxation, and the couplings in HSE06 and then in the three other methods, and in PBEsol on a mesh, in VASP (216 atoms): 16,503 s on 32 vCPUs (AMD EPYC)."]}